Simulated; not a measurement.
{"formula": "MnPd2Pt9", "space_group": "P4/mmm", "property": "electric field gradients and quadrupole couplings", "method": {"name": "r²SCAN", "program": "dft", "known_error": "In our tests on 74 crystals, none a known magnet or with a U, 83 quadrupole couplings lay typically 10% from the measured ones, but small ones can be far off, and in four salts with nearly degenerate d orbitals Fe's Mössbauer splittings were mostly 1.6 to 3 times too large."}, "notes": ["Spin–orbit coupling is left out, which can move the gradients at and beside Pt. In our tests it moved some heavy elements' by next to nothing, and Bi's in Bi₂Se₃ by over half.", "The gradients are those of the magnetic state, whose order, uneven filling of the orbitals or slight distortion can give a site a gradient or an asymmetry that the structure's symmetry forbids.", "The remaining notes are on the crystal's structure and ground state.", "r²SCAN can give a metal moments that are too large, or that the real one lacks, and can choose the wrong order."], "caution": "Some of these results are doubtful; see the notes after them.", "structure": {"cell": {"a": 3.912, "c": 11.842}, "sites": [["Mn", "1a", 0, 0, 0], ["Pd", "2g", 0, 0, 0.3336], ["Pt", "1c", 0.5, 0.5, 0], ["Pt", "2e", 0, 0.5, 0.5], ["Pt", "2h", 0.5, 0.5, 0.3308], ["Pt", "4i", 0, 0.5, 0.1634]], "relaxed_in": "r²SCAN", "starting_structure": "a calculated one from the Alexandria database"}, "values": {"sites": null}, "ground_state": {"method": "r²SCAN", "program": "dft", "energy_above_hull_meV_per_atom": 0, "magnetic_order": "ferromagnetic"}, "notes_on_the_results": {"notes": ["The gradients are for atoms at rest. Vzz is the tensor's principal value of largest size, in 10²¹ V/m², and η its asymmetry. A site's number counts its element's sites in the structure's order. None is given as a value, since a gradient at Pt didn't settle.", "At Pt1, Vzz = −5.06 along c and η = 0.", "At Pt2, Vzz = +3.39 at right angles to c and η = 0.14. A coarser mesh of k-points changes it by 6%.", "The gradient at Pt3 didn't settle, since its Vzz of about +0.64 changes by 0.18 on a coarser mesh of k-points.", "At Pt4, Vzz = −1.35 at right angles to c and η = 0.87. A coarser mesh of k-points changes it by 12%.", "By Löwdin's projections, Pt1's d orbitals hold 8.98 electrons, and dxy + dx²−y² − (dxz + dyz)/2 − dz² is +0.11, with z along the axis of Vzz; Pt2's d orbitals hold 8.96 electrons, and dxy + dx²−y² − (dxz + dyz)/2 − dz² is +0.07, with z along the axis of Vzz; Pt4's d orbitals hold 8.98 electrons, and dxy + dx²−y² − (dxz + dyz)/2 − dz² is +0.10, with z along the axis of Vzz. These counts move charge from anions to cations, so they compare only between sites with like neighbours, and to about 0.03 electron. A positive imbalance makes Vzz more positive, but uneven p orbitals, which aren't counted, often outweigh it.", "Vzz at other sites: Mn −0.47, Pd −1.93.", "At another element's site that isn't called unsure, a coarser mesh of k-points may change the gradient by up to a quarter, or by 0.04 × 10²¹ V/m² where it is small."]}, "run_times": {"this_property": ["r²SCAN single point with electric field gradients, 2 runs (12 atoms, spin-polarised, 800 eV cutoff): 90 s (486 k-points) and 2.2 min (1,014 k-points) on 16 vCPUs (AMD EPYC).", "r²SCAN single point (12 atoms, 648 k-points, spin-polarised): 59 s on 16 vCPUs (AMD EPYC).", "Together these used 75 vCPU-minutes."]}}